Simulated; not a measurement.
{"material": "amorphous Ga₁₀Te₉₀", "family": "selector and phase-change alloys", "design": {"base": "Te", "second": "Ga", "second_percent": 10, "third": null, "third_percent": 0, "fourth": null, "fourth_percent": 0}, "nominal_atomic_percent": {"Ga": 10.0, "Te": 90.0}, "method": "One cell of this glass. A learned potential (a NEP) made a melt of about 100 atoms at 1400 K. The DFT code then cooled it on r²SCAN+rVV10's own forces, from 1200 to 300 K at 14 K/ps under 0.3 GPa, at Γ, with large-core PAW datasets, a cutoff of 300 eV, a smearing of 0.15 eV, steps of 12 fs and a loose convergence of the electrons. It then relaxed the atoms and the volume at 0 K, with its usual datasets. One cell's values scatter about the glass's. The load was chosen to bring six trial glasses near their measured densities when a learned potential cooled them. So fast a quench leaves more disorder than a real glass has, and the composition may really crystallise or unmix. The DFT code calculated the cells in r²SCAN+rVV10 at Γ, without spin. A cell counts as relaxed if no force is over 0.15 eV/Å. A learned potential proposes how the ions follow a strain or a field, and directions in which it slides are pinned. That can leave one cell's modulus a fifth too high. The moduli are Voigt's averages, an upper bound. Neighbours are counted within 0.4 Å of the sum of their covalent radii but not across four-membered rings, and their means are over the atoms. The mean bond length averages each kind of bond's median. The formation energy is from the elements' crystals, in the same build and at the same cutoff but on their own k-meshes, with no correction. The electrons' responses are plain r²SCAN's. ε∞ and the Born charges are by perturbation theory, on a shifted 2×2×2 mesh. The spectrum is the DFT code's, of independent electrons on a 2×2×2 mesh, with the empty bands raised by HSE06's shift. Tauc's line is fitted where α is 100,000 to 400,000 per cm. The index is at 1550 nm, from that spectrum alone. The index leaves out the defects' absorption, below the Tauc gap or under 0.25 eV in r²SCAN. From that cut up to the foot of the range of Tauc's fit, or to 0.2 eV above the cut if that is higher, ε₂ is capped by a curve of Tauc's form, (1 − cut/E)², which is scaled to meet the spectrum there, so that ε₂ falls to zero with no step. That shape is a choice. The cut, and the share of ε₂ that the cap keeps, are the whole glass's. A nearly gapless cell's index can be a fifth from the others'. In plain r²SCAN this cell's gap is 0.80 eV at Γ, but 0.43 eV on the spectrum's mesh, so a gap at Γ overstates its band gap.", "check_against_measurements": "None of these values has been checked against measurements.", "atoms_in_the_cell": {"Ga": 10, "Te": 90}, "density_g_per_cm3": 5.482, "youngs_modulus_gpa": null, "mean_coordination": 2.56, "mean_bond_length_angstrom": 2.77, "formation_energy_ev_per_atom": 0.016, "refractive_index": 4.191, "tauc_gap_ev": 0.783, "bulk_modulus_gpa": null, "shear_modulus_gpa": null, "electronic_dielectric_constant": 15.136, "hse06_gap_between_levels_at_gamma_ev": 1.118, "failures": [], "structure_relaxed_by_dft": {"cubic_cell_side_angstrom": 15.452, "positions_angstrom": {"Ga": [[14.128, 5.403, 7.295], [2.198, 8.758, 1.823], [10.706, 8.521, 15.246], [2.393, 4.214, 6.254], [1.04, 13.563, 9.997], [9.618, 3.648, 4.666], [8.586, 11.62, 3.642], [9.889, 4.833, 8.365], [11.236, 1.186, 9.856], [5.864, 2.108, 6.074]], "Te": [[2.904, 5.856, 8.303], [0.417, 12.352, 12.225], [5.018, 11.637, 1.375], [5.138, 15.036, 0.017], [8.368, 8.792, 1.146], [12.009, 2.09, 14.412], [6.231, 0.605, 13.17], [7.334, 14.837, 10.055], [8.596, 5.089, 14.366], [3.384, 1.886, 8.936], [5.762, 1.683, 1.943], [7.337, 15.428, 5.594], [7.125, 10.283, 9.19], [2.164, 6.287, 0.743], [5.386, 3.759, 14.766], [5.3, 4.601, 12.087], [3.064, 6.896, 13.647], [12.999, 8.637, 8.07], [11.432, 10.604, 13.88], [6.813, 6.718, 6.1], [0.202, 7.383, 8.087], [11.103, 6.277, 13.953], [12.318, 5.279, 9.298], [8.625, 1.667, 0.938], [14.224, 13.806, 4.474], [3.477, 9.465, 9.573], [15.124, 2.744, 4.122], [3.278, 1.689, 5.456], [11.048, 3.867, 2.423], [9.923, 14.613, 11.018], [10.944, 12.794, 0.234], [3.405, 5.558, 4.225], [9.773, 5.952, 6.021], [5.8, 3.117, 8.466], [12.403, 1.581, 3.075], [0.352, 12.47, 2.492], [0.305, 11.879, 8.006], [7.164, 13.408, 7.67], [6.392, 11.573, 5.115], [13.24, 15.439, 13.175], [0.919, 0.148, 15.223], [12.488, 7.629, 1.637], [0.517, 3.539, 13.463], [3.727, 10.607, 12.075], [10.617, 12.104, 8.434], [3.164, 11.395, 7.606], [11.618, 11.022, 6.046], [13.02, 12.498, 9.75], [7.884, 9.211, 6.74], [4.587, 9.283, 2.843], [15.278, 5.611, 3.778], [13.566, 9.711, 3.182], [13.531, 13.842, 0.023], [13.13, 0.024, 8.408], [6.324, 11.263, 12.609], [7.956, 3.883, 11.57], [12.859, 6.032, 5.11], [8.349, 6.117, 10.026], [1.975, 14.685, 2.147], [14.869, 5.443, 11.796], [5.655, 13.938, 3.776], [3.973, 7.66, 5.989], [6.96, 3.689, 4.286], [1.759, 10.667, 0.13], [5.249, 6.021, 0.977], [7.723, 8.881, 12.74], [0.008, 3.119, 6.938], [0.866, 7.825, 12.295], [1.571, 3.88, 9.949], [15.402, 0.496, 9.991], [0.551, 8.677, 3.956], [11.011, 1.82, 5.901], [9.375, 2.238, 8.208], [14.349, 10.431, 14.823], [14.25, 3.403, 0.128], [3.595, 13.714, 9.581], [3.097, 0.427, 11.496], [8.957, 0.418, 13.827], [9.43, 9.978, 10.727], [3.077, 2.577, 2.821], [9.671, 9.198, 3.609], [14.317, 7.706, 14.819], [2.401, 13.838, 13.581], [7.819, 11.975, 1.101], [10.444, 13.167, 4.633], [12.098, 3.244, 11.274], [10.052, 15.2, 2.255], [13.421, 9.775, 10.551], [0.716, 14.102, 6.323], [8.2, 5.942, 1.659]]}}, "notes_on_the_results": {"why_null": "Values of youngs_modulus_gpa, bulk_modulus_gpa and shear_modulus_gpa that aren't known to be sound are left out."}, "run_times": ["melt and quench on a learned NEP in LAMMPS, and an anneal on PET-MAD-S 1.6, of which only 4 hot melts are used here, 6 runs (100 atoms): 958 to 1,238 s each on 4 vCPUs (AMD EPYC).", "r²SCAN+rVV10 dynamics in the DFT code, for one of a quench's four stages, 16 runs (100 atoms): 168 to 232 s each on one H100.", "r²SCAN+rVV10 relaxation, 4 runs (100 atoms): 224 to 463 s each on 8 vCPUs (Intel Xeon).", "r²SCAN optical spectrum and HSE06 levels in the DFT code, 4 runs (100 atoms): 181 to 271 s each on 16 vCPUs (AMD EPYC, Intel Xeon).", "r²SCAN+rVV10 elastic constants in the DFT code, with the ions' moves proposed by the learned potential PET-MAD-S 1.6, 4 runs (100 atoms): 225 to 455 s each on 16 vCPUs (AMD EPYC, Intel Xeon).", "r²SCAN response to a field in the DFT code (100 atoms): 43 s on one H100.", "r²SCAN+rVV10 force constants in the DFT code, along moves proposed by the learned potential PET-MAD-S 1.6 (100 atoms): 131 s on 16 vCPUs (AMD EPYC)."]}